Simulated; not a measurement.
{"formula": "Pt3Ge", "space_group": "Cmcm", "property": "optical response and colour of a metal", "method": {"name": "r²SCAN", "program": "dft", "known_error": "In our tests on 21 metals, its reflectance near 633 nm missed the measured one by 4 percentage points in the median, but by 19 to 28 in copper, TiN and AuAl₂, and in an earlier test by 38 in VN."}, "notes": ["The spectrum is that of independent particles, without local fields or spin–orbit coupling. The free electrons' damping isn't calculated, but taken as 0.1 eV. The transitions between bands are smeared by 0.1 eV, and their lifetimes, which would smooth peaks and dips, are left out.", "A reflectance is a flat surface's at normal incidence, and the colour is that of its mirror reflection in daylight. They and ε are means over polarisations. The film is free-standing and has that mean ε, and the sunlight is AM1.5G. The sphere is far smaller than the wavelength, and a value for a range is a mean over photon energy.", "The lowest plasmon is taken as the first energy at which ε₁ rises through zero with an ε₂ under 2, or under 5 if that zero is sharp. The strongest peak of energy loss can lie far higher. Over 8 eV ε₁ often grazes zero, so the plasmon can be many eV wide, and another zero could have counted. Its energy hasn't been tested against measurement."], "caution": "The crystal's structure or ground state is in some doubt; see the notes after the results.", "values": {"unscreened_plasma_energy_of_free_electrons_eV": 3.87, "least_unscreened_plasma_energy_over_polarisations_eV": 3.4, "polarisation_of_plasmon_and_onset": "along a", "lowest_plasmon_eV": 22.8, "interband_onset_eV": null, "reflectance_percent": {"450 nm": 53, "550 nm": 57, "633 nm": 58, "650 nm": 58}, "permittivity_at_633_nm": {"ε1": -2.9, "ε2": 22}, "interband_ε2": {"0.5 eV": 76, "0.75 eV": 64, "1 eV": 61, "1.25 eV": 39, "1.5 eV": 28, "2 eV": 21, "3 eV": 14, "5 eV": 7.9}, "plasmonic_quality_−ε1/ε2_at_633_nm": 0.13, "colour_CIELAB": {"L*": 80, "a*": 0, "b*": 4, "C*": 4}, "sunlight_absorbed_by_an_opaque_piece_percent": 38, "daylight_through_a_10_nm_film_percent": 22, "width_of_hyperbolic_range_eV": 0.0, "absorption_of_a_small_sphere_in_water_um2_per_um3": {"400 to 700 nm": 15, "700 to 1350 nm": 4.2}, "mean_interband_ε2_from_800_to_2500_nm": 52}, "structure": {"cell": {"a": 3.94, "b": 16.541, "c": 3.88}, "sites": [["Pt", "4c", 0, 0.0616, 0.25], ["Pt", "4c", 0, 0.4335, 0.25], ["Pt", "4c", 0, 0.8023, 0.25], ["Ge", "4c", 0, 0.6597, 0.25]], "relaxed_in": "r²SCAN", "starting_structure": "a calculated one from the Alexandria database"}, "ground_state": {"method": "r²SCAN", "program": "dft", "energy_above_hull_meV_per_atom": 78, "magnetic_order": "none"}, "notes_on_the_results": {"notes": ["The free electrons' plasma energy is 3.87 eV (4.6 along a, 3.4 along b and 3.5 along c). The plasmon is given for light polarised along a, where the crystal conducts best. That polarisation's ε₁ first rises through zero at 5.85 eV, but with an ε₂ of 6.0 that is too damped to count as a plasmon. The lowest zero that is sharp, or has little loss, is the plasmon at 22.80 eV.", "For light polarised along a, the ε₂ of the transitions between bands is already over 1 at 0.3 eV, the lowest energy that is looked at, so no onset is given. A clear window, in which it stays under 1 just above the plasmon, is looked for only where the plasmon lies under 5 eV.", "The absorption of a small sphere of it in water has no strong, clear peak between 0.5 and 5 eV, but rises to 58 μm² per μm³ by 5 eV. The sphere's plasmon needs ε₁ near −3.5 and a small ε₂.", "From 4.28 eV to 6.21 eV, ε₁ is negative for one polarisation and positive for another, and that is the widest of several such stretches. But to count as hyperbolic it has to be larger in size than ε₂ in both, and no such range is 0.05 eV wide. Within that stretch it comes nearest at 5.25 eV, where ε is −1.2 + 6.9i along a, 1.4 + 7.3i along b and −1.4 + 7.4i along c.", "The remaining notes are on the crystal's structure and ground state.", "Another structure of this formula, one built by analogy with a form of Pt₃Si, in space group C2/m, lies 76 meV per atom below the crystal.", "Another structure of this formula, one from the Materials Project in space group I4/mcm, lies 65 meV per atom below the crystal."]}, "run_times": {"this_property": ["r²SCAN single point with independent-particle optics (8 atoms, 512 k-points, 256-point k-mesh for the optics, 139 bands, k·p interpolation between the k-points): 3.3 min on 4 vCPUs (Intel Xeon)."]}}